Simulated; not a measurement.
{"formula": "Hf3Co2Si3", "space_group": "Cmcm", "property": "electric field gradients and quadrupole couplings", "method": {"name": "r²SCAN", "program": "dft", "known_error": "In our tests on 74 crystals, none a known magnet or with a U, 83 quadrupole couplings lay typically 10% from the measured ones, but small ones can be far off, and in four salts with nearly degenerate d orbitals Fe's Mössbauer splittings were mostly 1.6 to 3 times too large."}, "notes": ["The gradients are for atoms at rest. Vzz is the tensor's principal value of largest size. A coupling is the size of eQVzz/h, for the isotope's tabulated quadrupole moment Q (Stone, IAEA, INDC(NDS)-0833, 2021). A site's number counts its element's sites in the structure's order.", "Spin–orbit coupling is left out, which can move the gradients at and beside Hf. In our tests it moved some heavy elements' by next to nothing, and Bi's in Bi₂Se₃ by over half.", "The gradients are those of the magnetic state, whose order, uneven filling of the orbitals or slight distortion can give a site a gradient or an asymmetry that the structure's symmetry forbids. Where it makes a site's atoms differ, the largest is given. An NQR line leaves out the hyperfine field of that order, which would split it.", "The remaining notes are on the crystal's structure and ground state.", "r²SCAN puts the magnetic metals Cr, Fe and Co too low in energy beside many of their compounds, so one that has been made can seem unstable, most of all where that element is among its competing phases.", "r²SCAN can give a metal moments that are too large, or that the real one lacks, and can choose the wrong order."], "caution": "The crystal's structure or ground state is in some doubt; see the notes after the results.", "structure": {"cell": {"a": 3.817, "b": 9.865, "c": 12.755}, "sites": [["Hf", "4c", 0, 0.1334, 0.25], ["Hf", "8f", 0, 0.4238, 0.1164], ["Co", "8f", 0, 0.2796, 0.5805], ["Si", "4c", 0, 0.8334, 0.25], ["Si", "8f", 0, 0.1108, 0.0424]], "relaxed_in": "r²SCAN", "starting_structure": "a calculated one from the Materials Project"}, "values": {"sites": {"Hf1": {"Vzz_1e21_V_per_m2": -10.5, "asymmetry": 0.74, "isotope": "177Hf", "quadrupole_coupling_size_MHz": 852, "highest_NQR_line_MHz": 172}, "Hf2": {"Vzz_1e21_V_per_m2": 8.21, "asymmetry": 0.47, "isotope": "177Hf", "quadrupole_coupling_size_MHz": 669, "highest_NQR_line_MHz": 140}, "Co": {"Vzz_1e21_V_per_m2": 3.22, "asymmetry": 0.79, "Vzz_axis": "at 89° to its shortest bond (to Si)", "isotope": "59Co", "quadrupole_coupling_size_MHz": 32.7, "highest_NQR_line_MHz": 6.54}, "Si1": {"Vzz_1e21_V_per_m2": -1.58, "asymmetry": 0.4}, "Si2": {"Vzz_1e21_V_per_m2": 2.21, "asymmetry": 0.52}}}, "ground_state": {"method": "r²SCAN", "program": "dft", "energy_above_hull_meV_per_atom": 11, "magnetic_order": "ferromagnetic", "kind_of_order_is_decided_in_this_method": false}, "notes_on_the_results": {"notes": ["By Löwdin's projections, Co's d orbitals hold 7.97 electrons, and dxy + dx²−y² − (dxz + dyz)/2 − dz² is +0.07, with z along the axis of Vzz. These counts move charge from anions to cations, so they compare only between sites with like neighbours, and to about 0.03 electron. A positive imbalance makes Vzz more positive, but uneven p orbitals, which aren't counted, often outweigh it.", "At Hf1, Hf2, Si1 and Si2, a coarser mesh of k-points may change the gradient by up to a quarter, or by 0.04 × 10²¹ V/m² where it is small.", "The remaining notes are on the crystal's structure and ground state.", "The magnetic order is undecided, since the lowest states are too close to rank with confidence."]}, "run_times": {"this_property": ["r²SCAN single point with electric field gradients, 2 runs (16 atoms, spin-polarised): 47 s (450 k-points) and 96 s (882 k-points) on 16 vCPUs (AMD EPYC).", "r²SCAN single point (16 atoms, 480 k-points, spin-polarised): 52 s on 16 vCPUs (AMD EPYC).", "Together these used 52 vCPU-minutes."]}}